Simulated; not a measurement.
{"formula": "CsHo3Te5", "space_group": "Pnma", "property": "orbital make-up of the electronic states", "method": {"name": "r²SCAN+rVV10, with Löwdin's projections of the states", "program": "our DFT code", "known_error": "In our tests on 61 crystals, our DFT code and VASP agreed within 0.05 eV on a centre and 1 point on a share nine times in ten, but another choice of orbitals often changes a share by 10 to 60% of itself, and typically moves a centre by 0.1 eV, or by 0.3 for an early metal's d and 0.7 for a metal's p."}, "notes": ["Our DFT code projects the states on free atoms' orbitals, made orthogonal by Löwdin's method, and our own script averages over energy, so counts and shares are approximate.", "A shell's centre is the mean energy of the middle 80% of its filled states, over all its element's atoms, and its marks are the means around their 10% and 90% points. Its count includes its share of the bonds, so a formally empty shell has one too.", "Energies are from the valence-band top, and states are counted down to −17 eV. A shell may have gaps between its marks, so its centre is a mean and needn't be a level. Weight in a distant band can pull a mark far out, and the centre too.", "The shares of the highest filled and the lowest empty state are means over any states that are degenerate with them. Those within 0.3 eV can differ, since a flatter band nearby can outweigh that state.", "The rest of the states lies in shells that aren't named, such as most elements' outer s, or in no orbital, as between the atoms. Most metals' empty p shells aren't projected on, so their neighbours' counts and shares take in part of that weight.", "The empty d shell of Cs isn't projected on, so the other atoms' shares take in part of that weight.", "The d shell of Ho is wide enough to take in part of the neighbours' states, so its weight in the filled states can be too high.", "These states are calculated without spin–orbit coupling, which would split Cs 5p and Te 5p.", "The remaining notes are on the crystal's structure and ground state.", "Ho is calculated as trivalent, with its 4f electrons held in the core, so their moment and levels are left out. Its PAW file is pslibrary's, regenerated with an added f projector that was set by agreement with VASP.", "Without spin–orbit coupling, a narrow gap in r²SCAN+rVV10 of a compound of Sb, Te, Hg or Tl can be too wide as well as too narrow.", "With spin–orbit coupling a gap in r²SCAN+rVV10 is usually too narrow, so it needn't be nearer the real one than the gap without.", "The ground state's values with spin–orbit coupling are our DFT code's without it, plus the changes that VASP finds in r²SCAN, since our DFT code can't add it with our PAW files that hold 4f electrons in the core."], "caution": "The crystal's structure or ground state is in some doubt; see the notes after the results.", "structure": {"cell": {"a": 23.736, "b": 4.359, "c": 12.832}, "sites": [["Cs", "4c", 0.086, 0.25, 0.1387], ["Ho", "4c", 0.1763, 0.25, 0.7974], ["Ho", "4c", 0.196, 0.25, 0.4498], ["Ho", "4c", 0.4444, 0.25, 0.1097], ["Te", "4c", 0.048, 0.25, 0.7758], ["Te", "4c", 0.068, 0.25, 0.4415], ["Te", "4c", 0.3041, 0.25, 0.7903], ["Te", "4c", 0.3146, 0.25, 0.1232], ["Te", "4c", 0.3231, 0.25, 0.4583]], "relaxed_in": "r²SCAN+rVV10", "starting_structure": "a calculated one from the Materials Project"}, "values": {"filled_shells": {"Cs 5p": {"electrons_per_atom": 6.0, "centre_eV": -8.72, "lower_mark_eV": -9.0, "upper_mark_eV": -8.6}, "Ho 5d": {"electrons_per_atom": 1.9, "centre_eV": null, "lower_mark_eV": null, "upper_mark_eV": -1.1}, "Te 5s": {"electrons_per_atom": 1.7, "centre_eV": -10.43, "lower_mark_eV": -11.0, "upper_mark_eV": -9.3}, "Te 5p": {"electrons_per_atom": 4.7, "centre_eV": -1.95, "lower_mark_eV": -3.4, "upper_mark_eV": -0.8}}, "shares_within_0.3_eV_of_the_valence_band_top_percent": {"Te 5p": 92, "Ho 5d": 6, "the rest": 2}, "shares_within_0.3_eV_of_the_conduction_band_bottom_percent": {"Ho 5d": 81, "Te 5p": 11, "Te 5s": 1, "the rest": 8}, "shares_of_the_highest_filled_state_percent": {"Te 5p": 97, "Ho 5d": 1, "the rest": 1}, "shares_of_the_lowest_empty_state_percent": {"Ho 5d": 81, "Te 5p": 9, "Te 5s": 1, "the rest": 9}}, "ground_state": {"method": "r²SCAN+rVV10", "program": "our DFT code", "energy_above_hull_meV_per_atom": 0, "magnetic_order_without_4f_moments": "none"}, "notes_on_the_results": {"notes": ["Part of Ho 5d lies far down, among the s bands, which pull its lower mark down to −9.2 eV, and can pull its centre too, which comes out at −2.73 eV, so neither is given as a value.", "The highest energy at which Cs 5p holds most of the states is −8.55 eV, and the next band begins 4.35 eV above that.", "The remaining notes are on the crystal's structure and ground state.", "The ground state's band edges weren't searched for again with spin–orbit coupling, so its gap with that may be too wide."]}, "run_times": {"this_property": ["Our DFT code, r²SCAN+rVV10 single point with density of states (36 atoms, 54 k-points, 195-point k-mesh for the density of states): 5.8 min on 16 vCPUs (AMD EPYC)."]}}